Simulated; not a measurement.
{"formula": "Y3Zn2Ga", "space_group": "P4/mmm", "property": "orbital make-up of the electronic states", "method": {"name": "r²SCAN, with Löwdin's projections of the states", "program": "our DFT code", "known_error": "In our tests on 61 crystals, our DFT code and VASP agreed within 0.05 eV on a centre and 1 point on a share nine times in ten, but another choice of orbitals often changes a share by 10 to 60% of itself, and typically moves a centre by 0.1 eV, or by 0.3 for an early metal's d and 0.7 for a metal's p."}, "notes": ["Our DFT code projects the states on free atoms' orbitals, made orthogonal by Löwdin's method, and our own script averages over energy, so counts and shares are approximate.", "A shell's centre is the mean energy of the middle 80% of its filled states, over all its element's atoms, and its marks are the means around their 10% and 90% points. Its count includes its share of the bonds, so a formally empty shell has one too.", "In our tests against measurement (in arXiv:1505.05245 and arXiv:2007.11150), r²SCAN put the d states of Zn and Cd 1.6 to 3.2 eV too high.", "Energies are from the Fermi level, and states are counted down to −17 eV. A shell may have gaps between its marks, so its centre is a mean and needn't be a level. Weight in a distant band can pull a mark far out, and the centre too.", "Densities of states are of both spins, and are converged to about 5%, except beside narrow peaks and in dips. Those at the Fermi level are averaged over about 0.1 eV, so beside a steep edge they take in its tail.", "The rest of the states lies in shells that aren't named, such as most elements' outer s, or in no orbital, as between the atoms. Most metals' empty p shells aren't projected on, so their neighbours' counts and shares take in part of that weight.", "The d shell of Y is wide enough to take in part of the neighbours' states, so its weight in the filled states and at the Fermi level can be too high."], "caution": "The crystal's structure or ground state is in some doubt; see the notes after the results.", "structure": {"cell": {"a": 3.562, "c": 10.732}, "sites": [["Y", "1a", 0, 0, 0], ["Y", "2g", 0, 0, 0.3319], ["Zn", "2h", 0.5, 0.5, 0.1633], ["Ga", "1d", 0.5, 0.5, 0.5]], "relaxed_in": "r²SCAN", "starting_structure": "a calculated one from the Alexandria database"}, "values": {"filled_shells": {"Y 4d": {"electrons_per_atom": 2.4, "centre_eV": -1.8, "lower_mark_eV": -5.2, "upper_mark_eV": -0.2}, "Zn 3d": {"electrons_per_atom": 9.9, "centre_eV": -7.18, "lower_mark_eV": -7.3, "upper_mark_eV": -7.1}, "Ga 4s": {"electrons_per_atom": 1.2, "centre_eV": -6.32, "lower_mark_eV": -7.7, "upper_mark_eV": -3.8}, "Ga 4p": {"electrons_per_atom": 2.4, "centre_eV": -1.9, "lower_mark_eV": -4.7, "upper_mark_eV": -0.5}}, "states_at_the_fermi_level_per_eV_per_atom": 0.78, "mean_states_per_eV_per_atom_in_ranges_from_the_fermi_level": {"−1.5 to 0 eV": 0.66, "−0.3 to 0 eV": 0.77, "0 to 0.3 eV": 0.66, "0 to 1.5 eV": 0.71}, "shares_at_the_fermi_level_percent": {"Y 4d": 76, "Ga 4p": 7, "Zn 3d": 1, "Ga 4s": 1, "the rest": 15}, "states_at_the_fermi_level_per_eV_per_atom_of_its_element": {"Y 4d": 1.19, "Zn 3d": 0.022, "Ga 4s": 0.04, "Ga 4p": 0.33}}, "ground_state": {"method": "r²SCAN", "program": "our DFT code", "energy_above_hull_meV_per_atom": 32, "magnetic_order": "none"}, "notes_on_the_results": {"notes": ["Within 1.5 eV of the Fermi level the density of states, per eV and atom and averaged over about 0.1 eV, is highest (1.42) at +1.45 eV. Within 1.5 eV of the Fermi level it is lowest (0.24) at +0.75 eV.", "The remaining notes are on the crystal's structure and ground state.", "Another structure of this formula, one from Alexandria in space group P-3m1, lies 11 meV per atom below the crystal."]}, "run_times": {"this_property": ["Our DFT code, r²SCAN single point with density of states (6 atoms, 400 k-points, 1,944-point k-mesh for the density of states): 27 s on 4 vCPUs (AMD EPYC)."]}}